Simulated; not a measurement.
{"formula": "MnTi4Te8", "space_group": "R-3m", "property": "relaxed structure and formation energy", "method": {"name": "r²SCAN+rVV10", "program": "dft"}, "notes": ["A learned potential took the relaxation's first steps, and DFT finished it. No distortion of lower symmetry was looked for, except any that an order of spins or orbitals brings, so the crystal may be unstable against one.", "The values with spin–orbit coupling rest on a further run, with no atom moved and the spins started along c. All the others leave it out.", "The hull is built from a list of measured and predicted phases of these elements, in the same method. Most of those were relaxed by a learned potential and then loosely by DFT, which in a few left the potential's cell as it was.", "In our tests the cohesive energies of 22 transition metals missed by 0.4 eV per atom on average, and a compound carries its elements' errors in proportion.", "The states at the Fermi level are averaged over about 0.1 eV.", "A label such as Ti1 counts that element's sites, in the structure's order.", "The formation energy is relative to antiferromagnetic δ-Mn (lower in r²SCAN+rVV10 than its usual form), ω-Ti (lower in r²SCAN+rVV10 than its usual form) and trigonal Te.", "r²SCAN+rVV10 can give a metal moments that are too large, or that the real one lacks, and can choose the wrong order."], "values": {"formation_energy_eV_per_atom": -0.767, "energy_above_hull_meV_per_atom": 44, "cohesive_energy_eV_per_atom": 4.09, "band_gap_eV": 0.0, "states_at_fermi_level_per_eV_per_atom": 0.52, "unenhanced_sommerfeld_coefficient_mJ_per_K2_per_mol_of_atoms": 1.22, "density_g_per_cm3": 5.99, "volume_Å3_per_atom": 27.0, "magnetic_order": "ferromagnetic", "kind_of_order_is_decided_in_this_method": true, "net_moment_μB_per_formula_unit": 6.95, "formation_energy_with_spin_orbit_eV_per_atom": -0.761, "band_gap_with_spin_orbit_eV": 0.0, "states_at_fermi_level_with_spin_orbit_per_eV_per_atom": 0.56, "dimensions_of_bonding": 3, "is_polar": false, "nearest_neighbours_Å": {"Ti–Te": 2.78, "Mn–Te": 2.83}, "neighbours": {"Mn": "6 Te at 2.83 Å [MnTe₆ octahedron, angles 86 to 94°]", "Ti1": "6 Te at 2.78 Å [TiTe₆ octahedron, angles 86 to 94°]", "Ti2": "6 Te (2 at 2.78 and 4 at 2.79 Å) [TiTe₆ octahedron, angles 87 to 93°]", "Te1": "3 Ti at 2.78 Å", "Te2": "3 Ti (1 at 2.78 and 2 at 2.79 Å) and 1 Mn at 2.83 Å"}, "shortest_distances_of_other_pairs_Å": {"Ti–Ti": 3.83}, "lowest_mixture_of_other_formulas": [{"formula": "MnTi2Te4", "space_group": "C2/m", "share_of_atoms": 0.538, "formation_energy_eV_per_atom": -0.793, "structure_is_by_analogy": true}, {"formula": "TiTe2", "space_group": "P-3m1", "share_of_atoms": 0.462, "formation_energy_eV_per_atom": -0.83, "structure_is_from": "the Materials Project"}], "energy_above_that_mixture_meV_per_atom": 44}, "structure": {"cell": {"a": 7.657, "c": 20.742}, "sites": [["Mn", "3a", 0, 0, 0], ["Ti", "3b", 0, 0, 0.5], ["Ti", "9d", 0.5, 0, 0.5], ["Te", "6c", 0, 0, 0.2479], ["Te", "18h", 0.1659, 0.8341, 0.5821]], "relaxed_in": "r²SCAN+rVV10", "before_relaxation": {"source": "a calculated one from the Alexandria database", "space_group": "R-3m", "cell": {"a": 7.605, "c": 21.111}, "sites": [["Mn", "3a", 0, 0, 0], ["Ti", "3b", 0, 0, 0.5], ["Ti", "9d", 0.5, 0, 0.5], ["Te", "6c", 0, 0, 0.2478], ["Te", "18h", 0.1662, 0.8338, 0.5822]]}}, "notes_on_the_results": {"notes": ["Through its 6 Te, Mn shares edges with 6 Ti, and corners with 6 Ti. Through its 6 Te, Ti1 shares edges with 6 Ti, and corners with 6 Mn. Through its 6 Te, Ti2 shares edges with 2 Mn and 6 Ti.", "Another structure of this formula, one built by analogy with a form of FeTi₄S₈, in space group C2/m, lies 41 meV per atom below the crystal. That structure has a formation energy of −0.808 eV per atom and 26.1 Å³ per atom, and is listed with 13 atoms in its primitive cell. On its own mesh of k-points, that structure's gap is zero in r²SCAN+rVV10 (a full calculation may find another magnetic order, and a gap that differs by about 1 eV)."], "on_the_method": {"known_error": "On compounds with a large volume per atom in our tests, it missed measured formation enthalpies by 0.06 eV per atom and volumes by 1.7% on average. Its competing phases and elements may have used any of our builds. Put on one zero, their energies agreed within 0.13 meV per atom in nine of ten, but about one magnetic run in fifty ended in another state."}}, "run_times": {"relaxation_and_ground_state": ["The learned potential PET-OMat, first guess at the structure, which DFT may not use (13 atoms): 8 s on 4 vCPUs (Intel Xeon).", "r²SCAN+rVV10 single point, 2 runs (13 atoms, spin-polarised): 21 s (4×4×4 k-mesh, light settings) and 99 s (3×3×3 k-mesh) on 4 vCPUs (Intel Xeon).", "r²SCAN+rVV10 single point, 18 runs (spin-polarised): from 5 s (13 atoms, 5×5×5 k-mesh, light settings) to 4.5 min (52 atoms, 100 k-points) on 16 vCPUs, summing to 15 min.", "r²SCAN+rVV10 relaxation, 3 runs (spin-polarised): from 12 s (13 atoms, 5×5×5 k-mesh, 5 steps) to 3.7 min (52 atoms, 49 k-points, 5 steps) on 16 vCPUs, summing to 5.2 min.", "r²SCAN+rVV10 relaxation (26 atoms, 64 k-points, spin-polarised, 8 steps): 17 min on 32 vCPUs (Intel Xeon).", "r²SCAN+rVV10 single point (26 atoms, 196 k-points, spin-polarised): 12 min on 32 vCPUs (Intel Xeon).", "r²SCAN+rVV10 single point (26 atoms, 196 k-points, spin-polarised): 4.7 min on 16 vCPUs (AMD EPYC).", "r²SCAN+rVV10 single point with band energies (13 atoms, 400 k-points, bands at 90 k-points, spin-polarised): 57 s on 16 vCPUs (Intel Xeon).", "r²SCAN+rVV10 single point with density of states (13 atoms, 4×4×4 k-mesh, 8×8×8 k-mesh for the density of states, spin-polarised): 45 s on 16 vCPUs (Intel Xeon).", "r²SCAN+rVV10+SOC single point with density of states (13 atoms, 4×4×4 k-mesh, 8×8×8 k-mesh for the density of states): 33 s on 16 vCPUs (AMD EPYC).", "Together these used 23 vCPU-hours."]}}